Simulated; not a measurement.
{"formula": "HfCr2CP", "space_group": "Cmcm", "property": "orbital make-up of the electronic states", "method": {"name": "r²SCAN, with Löwdin's projections of the states", "program": "our DFT code", "known_error": "In our tests on 61 crystals, our DFT code and VASP agreed within 0.05 eV on a centre and 1 point on a share nine times in ten, but another choice of orbitals often changes a share by 10 to 60% of itself, and typically moves a centre by 0.1 eV, or by 0.3 for an early metal's d and 0.7 for a metal's p."}, "notes": ["Our DFT code projects the states on free atoms' orbitals, made orthogonal by Löwdin's method, and our own script averages over energy, so counts and shares are approximate.", "A shell's centre is the mean energy of the middle 80% of its filled states, over all its element's atoms, and its marks are the means around their 10% and 90% points. Its count includes its share of the bonds, so a formally empty shell has one too.", "Energies are from the Fermi level, and states are counted down to −17 eV. A shell may have gaps between its marks, so its centre is a mean and needn't be a level. Weight in a distant band can pull a mark far out, and the centre too.", "Densities of states are of both spins, and are converged to about 5%, except beside narrow peaks and in dips. Those at the Fermi level are averaged over about 0.1 eV, so beside a steep edge they take in its tail.", "The rest of the states lies in shells that aren't named, such as most elements' outer s, or in no orbital, as between the atoms. Most metals' empty p shells aren't projected on, so their neighbours' counts and shares take in part of that weight.", "These states are calculated without spin–orbit coupling, which would split Hf 5d.", "The remaining notes are on the crystal's structure and ground state.", "r²SCAN puts the magnetic metals Cr, Fe and Co too low in energy beside many of their compounds, so one that has been made can seem unstable, most of all where that element is among its competing phases.", "r²SCAN can give a metal moments that are too large, or that the real one lacks, and can choose the wrong order."], "caution": "The crystal's structure or ground state is in some doubt; see the notes after the results.", "values": {"filled_shells": {"Hf 5d": {"electrons_per_atom": 2.9, "centre_eV": null, "lower_mark_eV": null, "upper_mark_eV": -0.7}, "Cr 3d": {"electrons_per_atom": 5.3, "centre_eV": -2.69, "lower_mark_eV": -6.3, "upper_mark_eV": -0.6}, "C 2p": {"electrons_per_atom": 3.3, "centre_eV": -4.26, "lower_mark_eV": -6.2, "upper_mark_eV": -2.5}, "P 3p": {"electrons_per_atom": 3.6, "centre_eV": -5.37, "lower_mark_eV": -6.9, "upper_mark_eV": -3.2}}, "states_at_the_fermi_level_per_eV_per_atom": 0.42, "mean_states_per_eV_per_atom_in_ranges_from_the_fermi_level": {"−1.5 to 0 eV": 0.53, "−0.3 to 0 eV": 0.4, "0 to 0.3 eV": 0.55, "0 to 1.5 eV": 0.71}, "shares_at_the_fermi_level_percent": {"Cr 3d": 69, "Hf 5d": 20, "P 3p": 4, "C 2p": 3, "the rest": 5}, "states_at_the_fermi_level_per_eV_per_atom_of_its_element": {"Hf 5d": 0.41, "Cr 3d": 0.73, "C 2p": 0.063, "P 3p": 0.075}}, "structure": {"cell": {"a": 3.462, "b": 10.548, "c": 6.811}, "sites": [["Hf", "4c", 0, 0.4614, 0.25], ["Cr", "8f", 0, 0.1717, 0.0606], ["C", "4a", 0, 0, 0], ["P", "4c", 0, 0.7416, 0.25]], "relaxed_in": "r²SCAN", "starting_structure": "a calculated one from the Alexandria database"}, "ground_state": {"method": "r²SCAN", "program": "our DFT code", "energy_above_hull_meV_per_atom": 133, "magnetic_order": "ferrimagnetic", "kind_of_order_is_decided_in_this_method": false}, "notes_on_the_results": {"notes": ["Part of Hf 5d lies far down, among the s bands, which pull its lower mark down to −9.8 eV, and can pull its centre too, which comes out at −3.72 eV, so neither is given as a value.", "Within 1.5 eV of the Fermi level the density of states, per eV and atom and averaged over about 0.1 eV, is highest (0.88) at +1.25 eV. Within 1.5 eV of the Fermi level it is lowest (0.38) at −0.10 eV.", "The remaining notes are on the crystal's structure and ground state.", "The magnetic order is undecided, since the lowest states are too close to rank with confidence.", "In its magnetic order, a distortion shifts atoms by up to 0.04 Å, which is averaged out in the structure that is given."]}, "run_times": {"this_property": ["Our DFT code, r²SCAN single point with density of states (10 atoms, 605 k-points, 4,000-point k-mesh for the density of states, spin-polarised): 4.4 min on 16 vCPUs (AMD EPYC)."]}}